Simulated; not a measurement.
{"formula": "K3ThCl7", "space_group": "Cm", "property": "band gap", "method": {"name": "HSE06, without phonons or spin–orbit coupling, but for the values that name the coupling", "program": "dft"}, "notes": ["The change that spin–orbit coupling makes to the gap is from HSE06 made self-consistent with it.", "Coordinates of k are in the reciprocal axes of the conventional cell."], "structure": {"cell": {"a": 10.406, "b": 9.785, "c": 8.306, "beta": 123.41}, "sites": [["K", "2a", 0, 0, 0], ["K", "4b", 0.0093, 0.2693, 0.5115], ["Th", "2a", 0.4459, 0, 0.9679], ["Cl", "2a", 0.1227, 0, 0.7332], ["Cl", "2a", 0.3506, 0, 0.2207], ["Cl", "2a", 0.6478, 0, 0.8507], ["Cl", "4b", 0.1388, 0.3079, 0.2343], ["Cl", "4b", 0.3631, 0.2349, 0.7501]], "relaxed_in": "r²SCAN+rVV10", "starting_structure": "a calculated one from the Alexandria database"}, "values": {"band_gap_eV": 6.0, "gap_type": "indirect", "valence_top_at": "zone-boundary point k = (0, 0, 0.5)", "conduction_bottom_at": "Γ", "least_direct_gap_eV": 6.04, "least_direct_gap_at": "Γ", "band_gap_with_spin_orbit_eV": 6.0, "least_direct_gap_with_spin_orbit_eV": 6.04}, "ground_state": {"method": "r²SCAN+rVV10", "program": "dft", "energy_above_hull_meV_per_atom": 32, "band_gap_eV": 4.72, "band_gap_with_spin_orbit_eV": 4.64, "magnetic_order": "none"}, "notes_on_the_results": {"on_the_method": {"known_error": "In our tests on ten ionic halides to which it gave 4 to 6 eV, HSE06 was 1.1 to 2.6 eV narrower than the measured band gap."}}, "run_times": {"this_property": ["HSE06 single point with band energies, 2 runs (11 atoms): 11 s (18 k-points, bands at 5 k-points) and 11 s (12 k-points, bands at 1 k-point) on 16 vCPUs.", "HSE06+SOC single point with band energies (11 atoms, 12 k-points, bands at 1 k-point): 37 s on 16 vCPUs (AMD EPYC).", "Together these used 16 vCPU-minutes."]}}